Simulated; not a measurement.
{"fragment": "SiH2I2", "formula": "SiH2I2", "covered_by": "C6H6*, 3 in the cell, or 1.8 a nm²", "abbreviations": {"C6H6": "benzene, C6H6"}, "face": "tetragonal MoSi₂(112)", "about": "Part of a network of reactions for the thermal atomic layer deposition of MoSi2 on itself. The slab was cut from the crystal at rev-vdW-DF2's lattice (a = 3.215, c = 7.867 Å), and is 8.3 Å thick, with its lowest 57% of atoms held and Si outermost. In rev-vdW-DF2 it had the lowest surface energy of 19 endings of 9 low-index faces that aren't polar, each in its smallest cell, at chemical potentials midway between those of the film's equilibria with its two neighbouring solids. In rev-vdW-DF2's tests of this slab with Cl, CO and an adatom, a finer k-mesh than the energies' moved an energy of adsorption by up to 0.02 eV (1.8%), a wider cell (where the site was the same) by 0.03 eV (2.3%), and more held layers by 0.09 eV (7.4%), where the percentages are of those energies' mean size. Its outer atoms shift off their symmetric places, in patterns that lie within 0.02 eV a cell of one another. The film is taken to be this form of the crystal, though it may grow in another, or be amorphous.", "method": "Plane-wave PAW DFT in our DFT code. rev-vdW-DF2 made the structures and vibrations, from starts that learned potentials proposed, and r²SCAN+rVV10, optB88-vdW and RPBE are single points on those structures. optB88-vdW is close kin to rev-vdW-DF2, so their agreement shows little. RPBE has no dispersion, so it binds large fragments too weakly, to the slab and to each other. A star marks what is adsorbed. Energies are electronic, with no zero-point energy unless they say so. PET-MAD ran with D3 dispersion. The slab is Mo32Si80, with its lowest 64 atoms held, in a cell of 1.65 nm² by 27.5 Å, with a dipole correction. Its k-mesh is 2×2 shifted for structures and 2×2 shifted for energies, which are extrapolated from a Gaussian smearing of 0.2 eV. Each energy had a search for lower electronic states. rev-vdW-DF2's also tested for a magnet, and the other methods have spin only where it found one. In a bond or a structure the slab's atoms are marked (s) and the layer's (l), and z is from the slab's highest atom under the layer alone. Atoms count as bonded within 1.22 times the sum of their covalent radii plus 0.1 Å, and hollows of different stacking aren't told apart. Wavenumbers are with the slab held still, so by the reduced mass the stretch of a bond to one of its atoms is too low, by up to about half where that atom is much the lighter. The layer is held still too, so the stretch of a heavy atom's bond to one of its light atoms can be several times too low. The layer's copies are spectators, and whatever the equation names is added to them. Every structure has that same count, which stay whole on the slab but are arranged anew, and its energy is taken against the layer alone, as its own search arranged it, which needn't be the lowest way. What is added can squeeze the spectators into the rest of a small cell, which can cost more than on a wide face at this coverage. Only a metal atom that is added, bare or in a complex, may bond to spectators, and not if one of its ligands is their like. Any other bond to one counts as another species, and so as another step. Whether such a layer would form, or last at a process's temperature, isn't tested here.", "the_layer_alone_in_rev-vdW-DF2": {"copies_by_their_bonds": {"C to 1 Si (×2)": 3}}, "known_errors": ["Against 9 binding energies of H, O and small molecules on Ru, Rh and Ir, derived from measurements, the mean absolute error was 0.33 eV (29% of the mean size) in rev-vdW-DF2, 0.49 (43%) in r²SCAN+rVV10, 0.33 (29%) in optB88-vdW and 0.29 (25%) in RPBE. In rev-vdW-DF2, all of them were too strong. RPBE's error is mostly that of NH₃ and two alkanes, which it binds too weakly or not at all. In rev-vdW-DF2, 7 differences between them of over 0.2 eV (0.61 on average) were 25% off, and 100% had the right sign. So rev-vdW-DF2 missed our pass mark (0.2 eV and 25%, with differences under 50% off and 85% right in sign). Trends between faces are barely tested. No measured case had a halogen, a precursor or a large ligand, or was on Mo or a compound.", "That check is of clean faces. Among spectators only two values were checked, water's binding among O on Ru and CO's barrier to burning among O on Rh (with 0.44 of a layer, against the measured 0.5), and the mean absolute error was 0.18 eV (20% of the mean size) in rev-vdW-DF2, 0.33 (37%) in r²SCAN+rVV10, 0.18 (21%) in optB88-vdW and 0.27 (30%) in RPBE. These are too few for a pass.", "A lower arrangement may exist. A fragment that is no step's reactant has seldom had such a start.", "Of 161 random states and tops on covered faces, a search twice as long from another seed found one lower by over 0.1 eV for 29 (18%), by 1.12 eV at most, and only a higher one for 25. It found one for 1 of the 2 that had none.", "In 14 random cases with no spin in the narrower cells, VASP's r²SCAN+rVV10 gave the saddles' heights over their two ends within 0.008 eV of this program's on average (1.0% of their mean size), and 0.04 eV at worst."], "search": "The learned potential PET-MAD relaxed 112 starts, and then 64 changes to the lowest. The starts brought the free molecule down onto the layer or into a hole in it, or took its poses from the clean face, so a lower form may lie behind a barrier. Some were set aside, as a spectator rose out of contact with the slab (37 starts). Another learned potential relaxed the lowest again. DFT relaxed 5 of the proposed structures.", "reaction": "SiH2I2(g) → SiH2I2*", "its_energy_eV": {"covered": {"rev-vdW-DF2": -0.7, "r²SCAN+rVV10": -0.69, "optB88-vdW": -0.85, "RPBE": 0.42, "range": "1.27 eV, 191% of their mean size (0.16 eV without RPBE)", "signs": "differ, but only by RPBE's"}, "clean": {"rev-vdW-DF2": -0.64, "r²SCAN+rVV10": -0.65, "optB88-vdW": -0.71, "RPBE": 0.17}}, "rise_from_the_clean_face_eV": {"rev-vdW-DF2": -0.06, "r²SCAN+rVV10": -0.05, "optB88-vdW": -0.14, "RPBE": 0.25, "range": "0.39 eV, 312% of their mean size (0.09 eV without RPBE)", "signs": "differ, but only by RPBE's"}, "in_rev-vdW-DF2": {"bonded": "it lies clear of the slab", "bonded_on_the_clean_face": "no bond to the slab", "bonds_to_the_slab_Å": "none, and the nearest contact is 2.79 Å", "own_bonds_Å": {"I1–Si2": 2.46, "Si2–H3": 1.5, "Si2–H4": 1.49, "Si2–I5": 2.45}, "bader_charge_e": 0.01, "bader_charges_e": {"I1": -0.5, "Si2": 2.25, "H3": -0.63, "H4": -0.62, "I5": -0.5}, "work_function_eV": {"the_layer_alone": 4.27, "with_it": 4.24}, "wavenumbers_cm-1": "18 23 25 29 33 53 81 308 372 457 637 752 862 2099 2180", "to_the_nearest_spectators_Å": ["I1–H(l) 3.20", "I1–H(l) 3.26", "I1–H(l) 4.88"], "structure_Å": "I1 0.00 0.00 3.13; Si2 -2.36 -0.57 3.49; H3 -3.18 0.28 2.58; H4 -2.68 -0.34 4.93; I5 -2.83 -2.91 2.92; H(l) 3.13 0.20 2.51; H(l) 0.13 3.19 2.50; H(l) 4.12 2.49 2.37"}, "notes": ["Some of the clean face's values are from a cell of another width."], "run_times": ["a search for a fragment's layers with the learned potential PET-MAD (172 atoms): 1,796 s on 16 vCPUs (AMD EPYC).", "anneals by molecular dynamics, and relaxations with a learned potential, and not DFT (148 atoms): 67 s on one shared H100.", "relaxations with a learned potential, and not DFT, 2 runs (148 to 153 atoms): 2 to 3 s each on one shared H100.", "rev-vdW-DF2 relaxation of a slab in our DFT code, 9 runs (148 to 153 atoms): 180 to 839 s each on 16 vCPUs (AMD EPYC, Intel Xeon).", "rev-vdW-DF2 single point on a slab in our DFT code, with a search for lower electronic states, 4 runs (148 to 153 atoms): 74 to 475 s each on 16 vCPUs (AMD EPYC, Intel Xeon).", "a search for a fragment's poses with the learned potential PET-MAD (117 atoms): 452 s on 16 vCPUs (AMD EPYC).", "a search for a fragment's poses among spectators with the learned potential PET-MAD (153 atoms): 1,146 s on 16 vCPUs (Intel Xeon).", "r²SCAN+rVV10 single point on a slab in our DFT code, with a search for lower electronic states, 2 runs (148 to 153 atoms): 122 to 218 s each on 16 vCPUs (AMD EPYC, Intel Xeon).", "optB88-vdW single point on a slab in our DFT code, with a search for lower electronic states, 2 runs (148 to 153 atoms): 43 to 48 s each on 16 vCPUs (AMD EPYC).", "RPBE single point on a slab in our DFT code, with a search for lower electronic states, 2 runs (148 to 153 atoms): 35 to 107 s each on 16 vCPUs (AMD EPYC, Intel Xeon).", "rev-vdW-DF2 force constants of an adsorbate by finite differences in our DFT code (153 atoms): 959 s on 16 vCPUs (Intel Xeon)."]}